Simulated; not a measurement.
{"formula": "SnP4", "space_group": "P2_1/c", "property": "Seebeck coefficient against doping and temperature", "of": {"carriers": "holes"}, "method": {"name": "Boltzmann equation at a constant relaxation time, on r²SCAN's bands with spin–orbit coupling", "program": "The DFT code and BoltzTraP2 26.3.1", "known_error": "In our tests on six undoped semimetals at 300 K, it had the wrong sign in four, and missed the measured coefficients by 9 to 177 μV/K. In later tests with the DFT code on ScAs and WSi₂, whose bands overlap by over 1 eV, it had the right signs, and missed their small coefficients by up to 7 μV/K. Our only test on a doped crystal whose bands overlap by over 0.1 eV in r²SCAN was Cu₃SbSe₄, which is really a semiconductor, and there it missed measured coefficients by up to 340 μV/K."}, "notes": ["BoltzTraP2 interpolated the bands from 837 k-points that symmetry leaves distinct, and misses further points near the edges by about 6 meV.", "Each mass is that of one parabolic band with as many holes and the same conductivity or Seebeck coefficient. Those are of the holes alone, and count the undoped crystal's own among them.", "The values without an axis are for grains of all orientations side by side. In so low a symmetry the axes are the conductivity's principal ones, which are found anew at each doping and temperature.", "While one sign of carrier conducts, the coefficient depends on how the relaxation time changes with energy, and not on its length. The second set of values has scattering in proportion to the density of states, which in doped crystals missed measurements by more, nearly always falling short, and sometimes had the wrong sign. Among undoped semimetals it had the measured sign in CoSi, NbP, NbAs, TaAs and ScAs, but on r²SCAN's bands not in Fe₂VAl.", "Doping only moves the Fermi level in the static crystal's bands, which is crude at 10²¹ per cm³. Phonon drag and polarons are left out, and whether the crystal can be so doped or so heated isn't calculated."], "caution": "Some of these results are doubtful; see the notes after them.", "values": {"net_doping_per_cm3": [1e+18, 1e+19, 1e+20, 1e+21], "seebeck_coefficient_microvolt_per_K": {"300 K": [-27, -27, -18, 27], "600 K": [-20, -19, -10, 47], "900 K": [-7, -6, 2, 53]}, "seebeck_coefficient_with_scattering_by_density_of_states_microvolt_per_K": {"300 K": [68, 68, 71, 10], "600 K": [74, 74, 72, 24], "900 K": [70, 70, 68, 36]}, "seebeck_coefficient_by_axis_microvolt_per_K": {"best conducting": {"300 K": [-23, -22, -13, 30], "600 K": [-7, -6, 3, 53], "900 K": [10, 11, 18, 60]}, "second": {"300 K": [-26, -25, -17, 19], "600 K": [-22, -21, -14, 33], "900 K": [-12, -12, -6, 38]}, "third": {"300 K": [-43, -43, -36, 30], "600 K": [-51, -50, -40, 50], "900 K": [-45, -44, -35, 49]}}, "conductivity_over_relaxation_time_1e18_per_ohm_m_s": {"300 K": [38, 38, 37, 72], "600 K": [46, 46, 46, 72], "900 K": [56, 56, 57, 76]}, "conductivity_over_relaxation_time_by_axis_1e18_per_ohm_m_s": {"best conducting": {"300 K": [57, 57, 56, 130], "600 K": [71, 71, 71, 130], "900 K": [89, 89, 90, 130]}, "second": {"300 K": [37, 37, 36, 57], "600 K": [43, 43, 43, 57], "900 K": [50, 50, 50, 59]}, "third": {"300 K": [21, 21, 20, 34], "600 K": [25, 25, 24, 34], "900 K": [31, 31, 30, 36]}}, "undoped_seebeck_coefficient_microvolt_per_K": {"300 K": -27, "600 K": -20, "900 K": -7}, "undoped_seebeck_coefficient_with_scattering_by_density_of_states_microvolt_per_K": {"300 K": 68, "600 K": 74, "900 K": 70}, "undoped_seebeck_coefficient_by_axis_microvolt_per_K": {"best conducting": {"300 K": -23, "600 K": -7, "900 K": 10}, "second": {"300 K": -26, "600 K": -22, "900 K": -12}, "third": {"300 K": -43, "600 K": -52, "900 K": -45}}, "undoped_conductivity_over_relaxation_time_1e18_per_ohm_m_s": {"300 K": 38, "600 K": 46, "900 K": 56}, "undoped_conductivity_over_relaxation_time_by_axis_1e18_per_ohm_m_s": {"best conducting": {"300 K": 57, "600 K": 71, "900 K": 89}, "second": {"300 K": 37, "600 K": 43, "900 K": 50}, "third": {"300 K": 21, "600 K": 25, "900 K": 31}}, "undoped_carriers_of_each_sign_per_cm3": {"300 K": 2.9e+20, "600 K": 3.8e+20, "900 K": 5e+20}, "fermi_level_below_the_valence_band_top_eV": {"300 K": [0.29, 0.29, 0.3, 0.51], "600 K": [0.32, 0.32, 0.33, 0.51], "900 K": [0.34, 0.34, 0.36, 0.51]}, "conductivity_mass_in_electron_masses": {"300 K": [0.34, 0.34, 0.35, 0.39], "600 K": [0.36, 0.36, 0.36, 0.4], "900 K": [0.38, 0.38, 0.38, 0.42]}, "seebeck_mass_in_electron_masses": {"300 K": [0.71, 0.71, 0.73, 0.91], "600 K": [0.76, 0.76, 0.77, 0.88], "900 K": [0.8, 0.8, 0.8, 0.85]}, "highest_power_factor_over_relaxation_time_1e10_W_per_m_K2_s": {"300 K": 5.7, "600 K": 16, "900 K": 21}, "doping_at_that_power_factor_per_cm3": {"300 K": 8e+20, "600 K": 1e+21, "900 K": 1e+21}, "seebeck_coefficient_at_that_power_factor_microvolt_per_K": {"300 K": 31, "600 K": 47, "900 K": 53}, "overlap_of_these_bands_eV": 0.37}, "structure": {"cell": {"a": 5.835, "b": 4.794, "c": 8.042, "beta": 96.37}, "sites": [["Sn", "2a", 0, 0, 0], ["P", "4e", 0.2812, 0.2132, 0.7564], ["P", "4e", 0.4082, 0.6121, 0.0995]], "relaxed_in": "r²SCAN", "starting_structure": "a calculated one from the Alexandria database"}, "ground_state": {"method": "r²SCAN", "program": "dft", "energy_above_hull_meV_per_atom": 105, "magnetic_order": "none"}, "notes_on_the_results": {"notes": ["The undoped crystal's own electrons and holes change the coefficient by 10 μV/K or more up to 10²⁰ per cm³ at 300 K, up to 10²⁰ at 600 K and up to 10²¹ at 900 K, and the second set's often at heavier doping and lower temperature too. Those values, of which some even have their sign reversed, hang on the overlap, and on giving electrons and holes the same relaxation time. r²SCAN can close a real gap. HSE06 gives these bands no gap.", "The bands have an overlap of 0.37 eV, against an overlap of 0.37 eV without spin–orbit coupling. A narrow gap or an overlap can change much with the method, and these results with it.", "Within 0.3 eV of their top, the valence bands have maxima at a point near k = (0.35, 0, 0.31) (2 valleys). Here k is in the reciprocal axes of the conventional cell. Valleys with a barrier of under 15 meV between them count as one.", "If the real crystal has a gap, even HSE06 may leave it too narrow or closed, since the structure was relaxed without one, which can move the bonds that set it.", "The undoped values hang on the overlap, and the coefficient above all on the assumption that electrons and holes have the same relaxation time. At 300, 600 and 900 K the two sets disagree even in its sign, so the bands alone don't settle it.", "The highest power factor is sought among the dopings of 10¹⁷ to 10²¹ per cm³ that give the coefficient the carriers' own sign, and leave the Fermi level within 0.5 eV of the overlap. At 600 and 900 K it is still rising at one of those limits. At 300, 600 and 900 K its coefficient is under 100 μV/K in size, so the carriers' own conduction of heat would leave a poor thermoelectric."]}, "run_times": {"this_property": ["r²SCAN+SOC single point with band energies, 4 runs (10 atoms, 240 k-points): from 20 s (bands at 55 k-points) to 57 s (bands at 266 k-points) on 16 vCPUs (Intel Xeon), summing to 2.6 min.", "BoltzTraP2, band interpolation and Boltzmann transport (10 atoms, 9 bands, 837 irreducible k-points): 31 s on 4 vCPUs (AMD EPYC).", "BoltzTraP2, band interpolation and search for valleys (10 atoms, 9 bands, 837 irreducible k-points): 27 s on 4 vCPUs (AMD EPYC).", "Together these used 46 vCPU-minutes."]}}